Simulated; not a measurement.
{"formula": "Ga2O3", "space_group": "C2/m", "property": "point defect", "of": {"defect": "interstitial P"}, "method": {"name": "r²SCAN supercell at one k-point, searched from several starting structures in PBEsol, relaxed in VASP, given its energies by single points in our DFT code, corrected for its size, and set against HSE06's band edges, with VASP's changes of energy in a larger supercell of 160 atoms", "program": "VASP 6.6.1 for the supercells' structures, with our DFT code for their energies, our DFT code for the band edges and the permittivity, and pydefect 0.10.1 for the correction", "known_error": "This sort of defect wasn't checked systematically, but donors' levels deeper than 0.1 eV were 0.4 eV from measured ones on average, and anion vacancies' 0.6 eV; formation energies were 0.5 eV off for Schottky and Frenkel pairs, nearly all in halides, and a like calculation of neutral oxygen vacancies was 0.8 eV off; those tests had no larger supercell. All those tests but the oxygen vacancies' had VASP's energies for the supercells, and not our DFT code's. The cells weren't relaxed again in our DFT code, which would usually change the energies only slightly."}, "notes": ["Charges from +5 to −3 were calculated, in a supercell of 80 atoms whose images lie 9.5 Å apart. There, at one mean-value k-point, away from Γ, VASP relaxed 66 defect structures with PBEsol, and then, with r²SCAN, the best at each charge that the defect held. A relaxation stops, often at its first step in the second functional, once it is predicted to gain under 4 meV more in the first or 8 meV in the second, and that gain is counted. One that runs out of steps may have up to 50 meV left. The size correction (after Kumagai and Oba) uses a static permittivity of 10.0 to 12.4 by axis.", "The remaining notes are on the crystal's structure and ground state.", "The gap in r²SCAN is typically 20 to 30% too narrow, by our tests."], "caution": "Some of these results are doubtful; see the notes after them.", "structure": {"cell": {"a": 12.255, "b": 3.039, "c": 5.808, "beta": 103.81}, "sites": [["Ga", "4i", 0.0905, 0, 0.2948], ["Ga", "4i", 0.3413, 0, 0.1855], ["O", "4i", 0.1642, 0, 0.6092], ["O", "4i", 0.1733, 0, 0.0635], ["O", "4i", 0.4963, 0, 0.7562]], "relaxed_in": "r²SCAN", "starting_structure": "a measured one from the Crystallography Open Database"}, "values": {"host_band_gap_eV": 4.18, "stable_charges": [5, 3, 1, -1], "transition_levels": [{"charges": "+5/+3", "above_valence_band_eV": 2.61, "below_conduction_band_eV": 1.57}, {"charges": "+3/+1", "above_valence_band_eV": 3.15, "below_conduction_band_eV": 1.03}, {"charges": "+1/-1", "above_valence_band_eV": 3.27, "below_conduction_band_eV": 0.9}], "formation_energy_with_fermi_level_at_valence_band_top_eV": {"+5": -9.56, "+3": -4.35, "+2": null, "+1": 1.95, "0": 5.86, "-1": 8.5}, "formation_energy_with_fermi_level_in_mid_gap_eV": 0.88, "growth_for_these_energies": {"favours_the_defect": "most", "chemical_potentials_from_elements_at_0_K_eV": {"P": -0.65}, "in_equilibrium_with": ["solid GaP from the Materials Project", "solid Ga₃O₃(PO₄) from the Materials Project"]}}, "ground_state": {"method": "r²SCAN", "program": "our DFT code", "energy_above_hull_meV_per_atom": 0, "magnetic_order": "none"}, "notes_on_the_results": {"notes": ["Aligned by the mean electrostatic potential, HSE06's valence-band top lies 0.85 eV below r²SCAN's, and its conduction-band bottom 0.33 eV above r²SCAN's, whose gap is 3.00 eV with the supercell's settings. Unless it is said below, a deep level stays put while those edges move, so its depth changes by that edge's shift.", "The formation energies and levels are from single points in our DFT code with r²SCAN, at the same k-point, on the structures that VASP relaxed: the perfect cell's and the defect's at charges of +5, +4, +3, +2, +1, 0, −1, −2 and −3. The elements' energies are our DFT code's too, as the chemical potentials are. The structures, the spins, the orbitals that decide which states count and the changes in the larger supercell are VASP's. So are r²SCAN's own gap and band edges above.", "With r²SCAN, VASP also relaxed the states that are stable or nearly so in a larger supercell, of 160 atoms whose images lie 12.2 Å apart, and corrected them likewise. That changed their energies by +0.04 eV at +5, +0.08 eV at +4, −0.09 eV at +3, +0.13 eV at +2, −0.12 eV at +1, −0.05 eV at 0 and −0.06 eV at −1. The results include those changes, while the structures and any other state's energy are the first cell's. Counting from the valence-band top, the first cell alone gave (+5/+3) at 2.67 eV; (+3/+1) at 3.17 eV; (+1/−1) at 3.24 eV.", "The level (+5/+3) takes more than one electron at once, but a charge between may be stable, so a negative U isn't shown. The level (+3/+1) takes more than one electron at once, but a charge between may be stable, so a negative U isn't shown. The level (+1/−1) takes more than one electron at once (negative U), and there the charge 0 lies 0.63 eV higher.", "At a charge of −1, it has 1 O at 1.56 Å, and one O atom has moved 1.7 Å away from it. At a charge of +1, it has 2 O at 1.55 to 1.64 Å, and one O atom has moved 1.1 Å off its site. At a charge of +3, it has 3 O at 1.54 to 1.61 Å, and one Ga atom has moved 0.7 Å away from it. At a charge of +5, it has 4 O at 1.52 to 1.56 Å, and 2 Ga atoms have moved 1.2 to 1.3 Å away from it.", "From its element at 0 K, whatever else that would form, it costs 0.65 eV less.", "At a charge of +5 the correction for the cell's size is 5.0 eV. It takes the charge as a point, and hasn't been tested here at so high a charge, so what rests on that state is less sure than usual.", "O₂ is taken as no richer than at 1000 K and 1 bar, and all else is at 0 K. With the Fermi level near enough to the valence-band top its energy is below zero, so it would form until it had pushed the Fermi level back.", "The size correction reaches 5.0 eV in the first supercell, so the energy at a charge of +5 and +3 is less sure. Only its likeliest places were calculated, so a lower one may have been missed. Only the nearest neighbours are listed, so longer bonds may be left out. HSE06 often makes so wide a gap too narrow, by a few tenths of an eV or, in the widest, by over 2 eV, so levels may lie further from one edge or both than is given, and one just inside the true gap may be missed. The edges' error also passes into the formation energies of charged states, and of those with a shallow or localised carrier.", "This defect has no settled list of stable charges in HSE06, so the functionals aren't compared on those, or on whether it has donor or acceptor levels. The one level that can be compared is (+5/+3): r²SCAN and HSE06 put it 62% and 63% of the way up their gaps, and differ by 1% of the gap. Levels that aren't settled in HSE06 are left out of this comparison, and the functionals may differ more on those. These results aren't independent: the hybrid starts from r²SCAN's structures and spins and tries no other charge, and r²SCAN takes HSE06's band edges. The defect wasn't calculated in DD-RSH-CAM. The programs differ too, since r²SCAN's energies are our DFT code's and a hybrid's are VASP's, which can account for part of any disagreement. In r²SCAN, the two programs put this defect's levels up to 0.03 eV apart, or 0.7% of the gap.", "At some charges this defect may be lower with a carrier that traps itself beside it, since such a trap wasn't sought at every charge. So the values that this is likeliest to change aren't given, and the others are for the structures that were found."]}, "run_times": {"this_property": ["Our DFT code, r²SCAN single point, 11 runs: from 14 s (10 atoms, 96 k-points) to 2.0 min (81 atoms, 1 k-point, spin-polarised, charged cell) on 4 vCPUs (Intel Xeon), summing to 12 min.", "Our DFT code, HSE06 single point with band energies (10 atoms, 72 k-points, bands at 5 k-points): 32 s on 16 vCPUs (Intel Xeon).", "Our DFT code, r²SCAN single point with band energies (10 atoms, 200 k-points, bands at 4 k-points): 5 s on 4 vCPUs (Intel Xeon).", "Our DFT code, r²SCAN DFPT Γ-point phonons, permittivity and Born charges with their ground state (10 atoms, 96 k-points, further k-points of its own for the field's response): 20 s on 16 vCPUs (Intel Xeon).", "pydefect, finite-size charge corrections, 78 runs: 2 to 3 s each on 4 vCPUs, summing to 2.9 min.", "Its runs, timed or not, include those on the perfect crystal, and any on an element, but not those behind its hull of competing phases."]}}